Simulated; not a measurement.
{"formula": "PrCuO2", "space_group": "R-3m", "property": "electric field gradients and quadrupole couplings", "method": {"name": "r²SCAN", "program": "our DFT code", "known_error": "In our tests on 74 crystals, 83 quadrupole couplings of various elements lay typically 10% from the measured ones, and within 25% four times in five, though small ones can be far off."}, "notes": ["The gradients are for atoms at rest. Vzz is the tensor's principal value of largest size. A coupling is the size of eQVzz/h, for the isotope's tabulated quadrupole moment Q (Stone, IAEA, INDC(NDS)-0833, 2021).", "Any hyperfine field from the 4f moments of Pr is left out.", "The remaining notes are on the crystal's structure and ground state.", "Pr is calculated as trivalent, with its 4f electrons held in the core, so their moment and levels are left out. Its PAW file is pslibrary's, regenerated with an added f projector that was set by agreement with VASP.", "r²SCAN binds monovalent Cu in oxides too weakly against divalent Cu and the metal, by about 0.1 eV for each Cu atom in our test against measurement. So it makes Cu₂O unstable against CuO and Cu, though the real one is stable. Pr's filled 4f level can really lie above the anions' bands, and narrow the gap greatly.", "r²SCAN puts Cu's and Ag's filled d levels too high, so such a compound's gap is typically 0.8 to 1.5 eV too narrow, and can close."], "structure": {"cell": {"a": 3.796, "c": 17.014}, "sites": [["Pr", "3a", 0, 0, 0], ["Cu", "3b", 0, 0, 0.5], ["O", "6c", 0, 0, 0.3944]], "relaxed_in": "r²SCAN", "starting_structure": "a measured one from the Crystallography Open Database"}, "values": {"sites": {"Pr": {"Vzz_1e21_V_per_m2": null}, "Cu": {"Vzz_1e21_V_per_m2": -9.33, "asymmetry": 0.0, "Vzz_axis": "along c (towards a neighbouring O)", "isotope": "63Cu", "quadrupole_coupling_size_MHz": 49.6, "highest_NQR_line_MHz": 24.8}, "O": {"Vzz_1e21_V_per_m2": 4.91, "asymmetry": 0.0, "isotope": "17O", "quadrupole_coupling_size_MHz": 3.04, "highest_NQR_line_MHz": 0.911}}}, "ground_state": {"method": "r²SCAN", "program": "our DFT code", "energy_above_hull_meV_per_atom": 35, "magnetic_order_without_4f_moments": "none"}, "notes_on_the_results": {"notes": ["In 10²¹ V/m², Vzz comes out as +22.5 (asymmetry 0.00) at Pr. That isn't given as a value, since the 4f electrons are frozen as a round shell, which leaves out their own gradient.", "By Löwdin's projections, Cu's d orbitals hold 9.61 electrons, and dxy + dx²−y² − (dxz + dyz)/2 − dz² is +0.34, with z along the axis of Vzz. These counts move charge from anions to cations, so they compare only between sites with like neighbours, and to about 0.03 electron. A positive imbalance makes Vzz more positive, but uneven p orbitals, which aren't counted, often outweigh it."]}, "run_times": {"this_property": ["Our DFT code, r²SCAN single point with electric field gradients (4 atoms, 675 k-points): 6 s on 4 vCPUs (AMD EPYC).", "Our DFT code, r²SCAN single point (4 atoms, 675 k-points): 7 s on 4 vCPUs (AMD EPYC).", "Together these used 52 vCPU-seconds."]}}